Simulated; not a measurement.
{"formula": "CeMgNi4", "space_group": "F-43m", "property": "phonon-limited electrical resistivity", "method": {"name": "An attempt at harmonic phonons and their coupling to the electrons by linear response in PBEsol, with spin–orbit coupling, and then at the Boltzmann equation, whose result our own script scales to the converged plasma energy", "program": "dft", "known_error": "In our tests on 16 heavy metals it gave 0.6 to 1.3 times the measured resistivities, and typically 0.85 times, but no crystal in those tests has f electrons among its bands. Those runs had passed the checks that this one failed."}, "notes": ["The second relaxation has no spin–orbit coupling.", "It's in PBEsol since we don't run r²SCAN's linear response with spin–orbit coupling.", "The remaining notes are on the crystal's structure and ground state.", "r²SCAN leaves the 4f electron of trivalent Ce at the Fermi level, which can make an insulator a metal. A partly filled 4f shell has several states in r²SCAN, and a calculation can end in one that is up to 0.1 eV per atom above the lowest."], "caution": "Some of these results are doubtful; see the notes after them.", "structure": {"cell": {"a": 6.962}, "sites": [["Ce", "4a", 0, 0, 0], ["Mg", "4c", 0.25, 0.25, 0.25], ["Ni", "16e", 0.6236, 0.6236, 0.6236]], "relaxed_in": "r²SCAN", "starting_structure": "a calculated one from the Materials Project"}, "values": {"resistivity_300K_microohm_cm": null}, "ground_state": {"method": "r²SCAN", "program": "dft", "energy_above_hull_meV_per_atom": 0, "magnetic_order": "none"}, "notes_on_the_results": {"notes": ["No value is given. It is a semimetal or a poor metal, with a plasma energy of 0.9 eV in PBEsol, whose few carriers depend too much on the functional and the mesh.", "The run's numbers follow all the same. They may be far off.", "The DFT code relaxed the crystal again in PBEsol, where its volume is 1.6% smaller. Linear response gave its harmonic phonons and their coupling to the electrons, with spin–orbit coupling, on a mesh that stands for a supercell 12 Å wide. The electrons' smearing of 0.4 eV, with which the phonons were calculated, can hide a weak charge-density wave. For the sums over the Fermi surface, the phonons and their coupling were interpolated onto a much denser mesh.", "By the Boltzmann equation, phonons give a perfect crystal 34.6 μΩ cm at 300 K.", "Carriers, in PBEsol: a plasma energy of 0.86 eV, 0.17 states per eV per atom at the Fermi level, and a root mean square speed of 0.15 × 10⁶ m/s. The density of states is averaged over much less than 0.1 eV, and a mean over that range differs from it.", "Scattering: λ = 0.03, and λ_tr = 0.03 with each collision counted by how much it turns the current. Half of λ_tr comes from phonons under 15.5 meV. The lifetime, by Drude's formula, is 190 fs.", "In μΩ cm, the resistivity is 1207 λ_tr over the square of the plasma energy in eV, times 0.95 for how fully 300 K excites the phonons, and times 0.76 for the rest: the current favours the states that scatter least, and the bands change within kT of the Fermi level. With only the temperature and the phonons' excitation changed, as in Ziman's formula, it rises by 0.363% per K at 300 K, and falls to 5.40 μΩ cm at 77 K, where that formula errs high. Half of the resistivity at 77 K comes from phonons under 14.0 meV.", "The mean free path, weighted by the current, is 22.1 nm. A square wire 8 nm wide along an edge of the cubic cell would have 133 μΩ cm, if its walls scatter every electron diffusely. Wires in other directions may differ: in our two tests on cubic metals, they gave up to 7% more in NiAl, and about twice as much in ReO₃.", "By Drude's formula, the resistivity is scaled from the plasma energy on the Fermi surface's mesh to the converged one. The mean free path isn't scaled, and its change with the mesh isn't given. With an eighth of the points on the mesh for the Fermi surface, the resistivity comes out within 1%, and the wire's differs by 1%. The density of states on the mesh for the Fermi surface is 4% below the converged one, so λ is probably about as much too low. The figure that is given for the states at the Fermi level is the converged one, and not the mesh's. The phonons' own mesh wasn't refined. At q = (0.5, 0.5, 0.5) in the reciprocal axes of the cell that is given, where a distortion would double the primitive cell, the phonons are merely interpolated, so an instability there could be missed.", "PBEsol treats the f electrons of Ce as ordinary band electrons, which is wrong where they are nearly localised. Their repulsion, which is left out, makes them heavier and scatters the carriers, so the real resistivity may be several times higher."]}, "run_times": {"this_property": ["PBEsol single point, 2 runs (6 atoms): 3 s (5×5×5 k-mesh) and 6 s (10×10×10 k-mesh) on 4 vCPUs (Intel Xeon).", "PBEsol relaxation (6 atoms, 432 k-points, 5 steps): 9 s on 4 vCPUs (Intel Xeon).", "PBEsol+SOC DFPT electron–phonon coupling with its ground state, Boltzmann resistivity and Eliashberg equations (6 atoms, 432 k-points, 16-point q-mesh, 8,192-point fine k- and q-mesh): 45 min on 60 vCPUs (Intel Xeon).", "Together these used 45 vCPU-hours."]}}